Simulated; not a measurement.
{"formula": "Cu2Zn2Ga", "space_group": "C2/m", "property": "electric field gradients and quadrupole couplings", "method": {"name": "r²SCAN", "program": "dft", "known_error": "In our tests on 74 crystals, 83 quadrupole couplings of various elements lay typically 10% from the measured ones, and within 25% four times in five, though small ones can be far off."}, "notes": ["The gradients are for atoms at rest. Vzz is the tensor's principal value of largest size. A coupling is the size of eQVzz/h, for the isotope's tabulated quadrupole moment Q (Stone, IAEA, INDC(NDS)-0833, 2021)."], "caution": "Some of these results are doubtful; see the notes after them.", "structure": {"cell": {"a": 8.16, "b": 3.738, "c": 5.869, "beta": 133.2}, "sites": [["Cu", "4i", 0.3997, 0, 0.2001], ["Zn", "4i", 0.1971, 0, 0.6019], ["Ga", "2a", 0, 0, 0]], "relaxed_in": "r²SCAN", "starting_structure": "a calculated one from the Alexandria database"}, "values": {"sites": {"Cu": {"Vzz_1e21_V_per_m2": -0.94, "asymmetry": 0.68, "Vzz_axis": "at 80° to its shortest bond (to Zn)", "isotope": "63Cu", "quadrupole_coupling_size_MHz": 4.99, "highest_NQR_line_MHz": 2.68}, "Zn": {"Vzz_1e21_V_per_m2": 0.98, "asymmetry": 0.53, "isotope": "67Zn", "quadrupole_coupling_size_MHz": 2.91, "highest_NQR_line_MHz": 0.83}, "Ga": {"Vzz_1e21_V_per_m2": 2.67, "asymmetry": 0.64, "isotope": "69Ga", "quadrupole_coupling_size_MHz": 11.0, "highest_NQR_line_MHz": 5.89}}}, "ground_state": {"method": "r²SCAN", "program": "dft", "energy_above_hull_meV_per_atom": 82, "magnetic_order": "none"}, "notes_on_the_results": {"notes": ["At Cu, a coarser mesh of k-points changes the gradient by 6%.", "By Löwdin's projections, Cu's d orbitals hold 9.77 electrons, and dxy + dx²−y² − (dxz + dyz)/2 − dz² is −0.01, with z along the axis of Vzz. These counts move charge from anions to cations, so they compare only between sites with like neighbours, and to about 0.03 electron. A positive imbalance makes Vzz more positive, but uneven p orbitals, which aren't counted, often outweigh it.", "At Zn and Ga, a coarser mesh of k-points may change the gradient by up to a quarter, or by 0.04 × 10²¹ V/m² where it is small.", "The remaining notes are on the crystal's structure and ground state.", "The crystal's relaxation began in space group P-1 with 5 atoms in the primitive cell, and ended within 0.03 Å of the higher symmetry of space group C2/m."]}, "run_times": {"this_property": ["r²SCAN single point with electric field gradients, 2 runs (5 atoms): 21 s (3,332 k-points) and 47 s (7,128 k-points) on 16 vCPUs (AMD EPYC).", "r²SCAN single point (5 atoms, 1,573 k-points): 12 s on 16 vCPUs (AMD EPYC).", "Together these used 21 vCPU-minutes."]}}